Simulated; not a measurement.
{"formula": "Ca2BiF", "space_group": "P2_1/c", "property": "point defect", "of": {"defect": "F vacancy"}, "method": {"name": "r²SCAN+rVV10 supercell at one k-point, searched from several starting structures in PBEsol, corrected for its size, and set against HSE06's band edges", "program": "VASP 6.6.1, with our DFT code for the band edges and the permittivity, and pydefect 0.10.1 for the correction", "known_error": "Seven anion vacancies' levels were 0.6 eV from measured ones on average; formation energies were 0.5 eV off for Schottky and Frenkel pairs, nearly all in halides, and a like calculation of neutral oxygen vacancies was 0.8 eV off."}, "notes": ["Charges from +1 to −1 were calculated, in a supercell of 48 atoms whose images lie 9.7 Å apart. There, at one mean-value k-point, away from Γ, VASP relaxed six defect structures with PBEsol, and then, with r²SCAN+rVV10, the best at each charge that the defect held. A relaxation stops, often at its first step in the second functional, once it is predicted to gain under 4 meV more in the first or 8 meV in the second, and that gain is counted. One that runs out of steps may have up to 50 meV left. The size correction (after Kumagai and Oba) uses a static permittivity of 13 to 29 by axis.", "F₂ is taken as no richer than at 1000 K and 1 bar, and all else is at 0 K.", "The remaining notes are on the crystal's structure and ground state.", "Without spin–orbit coupling, the gap in r²SCAN+rVV10 of a compound of Pb, Bi or Po can be far wider than the real one, as it is in PbTe and Bi₂Te₃.", "With spin–orbit coupling a gap in r²SCAN+rVV10 is usually too narrow, so it needn't be nearer the real one than the gap without."], "structure": {"cell": {"a": 9.001, "b": 6.67, "c": 7.064, "beta": 101.91}, "sites": [["Ca", "4e", 0.0428, 0.2398, 0.3807], ["Ca", "4e", 0.3574, 0.5064, 0.2185], ["Bi", "4e", 0.2821, 0.5113, 0.688], ["F", "4e", 0.0993, 0.0449, 0.6561]], "relaxed_in": "r²SCAN+rVV10", "starting_structure": "a calculated one from the Alexandria database"}, "values": {"host_band_gap_eV": 1.56, "stable_charges": [1, 0], "transition_levels": [{"charges": "+1/0", "above_valence_band_eV": 0.51, "below_conduction_band_eV": 1.05}], "formation_energy_with_fermi_level_at_valence_band_top_eV": {"+1": 0.03, "0": 0.54, "-1": 2.15}, "formation_energy_with_fermi_level_in_mid_gap_eV": 0.54, "growth_for_these_energies": {"favours_the_defect": "most", "chemical_potentials_from_elements_at_0_K_eV": {"F": -6.18}, "in_equilibrium_with": ["the phases into which the crystal would decompose, in its place", "solid Ca₅Bi₃F (structure by analogy)", "solid Ca₅Bi₃ from the Materials Project"]}, "opposite_growth": {"chemical_potentials_from_elements_at_0_K_eV": {"F": -5.73}, "in_equilibrium_with": ["the phases into which the crystal would decompose, in its place", "solid CaF₂ from the Materials Project", "solid Ca₅Bi₃F (structure by analogy)", "solid Ca₃BiF₄ from our own calculations"], "adds_to_formation_energy_eV": 0.45}, "unpaired_electrons": {"+1": 0, "0": 1}, "capture_of_a_carrier": {"charge_before": 1, "captures": "electron", "zero_phonon_line_eV": 1.05, "relaxation_energy_eV": 0.44, "mean_phonon_energy_meV": 24, "huang_rhys_factor": 18.4, "classical_barrier_to_nonradiative_capture_eV": 0.21, "emission_peak_if_radiative_eV": 0.61, "emission_width_at_300_K_eV": 0.37}}, "ground_state": {"method": "r²SCAN+rVV10", "program": "our DFT code", "energy_above_hull_meV_per_atom": 18, "magnetic_order": "none"}, "notes_on_the_results": {"notes": ["Aligned by the mean electrostatic potential, HSE06's valence-band top lies 0.11 eV below r²SCAN+rVV10's, and its conduction-band bottom level with r²SCAN+rVV10's, whose gap is 1.45 eV with the supercell's settings. These values leave out spin–orbit coupling, which narrows the ground state's gap by 0.42 eV. Unless it is said below, a deep level stays put while those edges move, so its depth changes by that edge's shift.", "No negative state was found to be stable in the gap (though the crossing (0/−1) lies only 0.04 eV inside the conduction band).", "At a charge of +1, its 4 nearest Ca (at first 2.27 to 2.31 Å away) move about 0.15 Å outwards, and its nearest F (at first 2.61 Å away) moves about 0.2 Å inwards. At a charge of 0, with one unpaired electron and 69% of the atoms' spin on four Ca, its 4 nearest Ca (at first 2.27 to 2.31 Å away) move by under 0.05 Å on average, and its nearest F (at first 2.61 Å away) moves about 0.05 Å inwards.", "These energies put the crystal 18 meV per atom above its competing phases of other formulas, which is within the functional's error, so it is taken as level with them, which narrows the chemical potentials' range or fixes them.", "At a charge of +1 the defect can capture an electron from the conduction-band bottom, which frees 1.05 eV. The atoms then move, by 3.7 amu^½ Å in mass-weighted distance, and give 0.44 eV to phonons, so the emission peaks at 0.61 eV. Of that relaxation, 0.14 eV is the correction for the cell's size, mostly for the ions' polarisation beyond it. The motion and its forces are only those within the cell. By the forces that set off that motion, the phonons' mean energy is 24 meV, and so the Huang–Rhys factor is 18. That makes the band 0.24 eV wide at half its height in the cold, and 0.37 eV at 300 K. The two states' parabolas cross 0.21 eV up, which is the classical barrier to capture without light. Any error in HSE06's gap passes into these energies. Stiff modes rule the phonons' mean energy, so the Huang–Rhys factor is a lower bound. In our tests in GaN, this method's emission peaks were 0.15 to 0.9 eV too low."]}, "run_times": {"this_property": ["Our DFT code, r²SCAN single point (16 atoms, 24 k-points): 14 s on 4 vCPUs (AMD EPYC).", "Our DFT code, r²SCAN single point (16 atoms, 90 k-points): 11 s on 16 vCPUs (AMD EPYC).", "Our DFT code, r²SCAN single point with band energies (16 atoms, 24 k-points, bands at 74 k-points): 17 s on 16 vCPUs (AMD EPYC).", "Our DFT code, r²SCAN single point with band energies, 3 runs (16 atoms): from 17 s (24 k-points, bands at 10 k-points) to 24 s (24 k-points, bands at 22 k-points) on 4 vCPUs (AMD EPYC), summing to 62 s.", "Our DFT code, HSE06 single point with band energies (16 atoms, 40 k-points, bands at 2 k-points): 2.1 min on 32 vCPUs (AMD EPYC).", "Our DFT code, r²SCAN DFPT Γ-point phonons, permittivity and Born charges with their ground state (16 atoms, 36 k-points, 100-point k-mesh for the density and further k-points of its own for the field's response): 2.0 min on 16 vCPUs (AMD EPYC).", "pydefect, finite-size charge corrections, 6 runs: 2 to 3 s each on 4 vCPUs, summing to 13 s.", "Its runs, timed or not, include those on the perfect crystal, and any on an element, but not those behind its hull of competing phases."]}}